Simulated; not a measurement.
{"formula": "HgIn4SnS8", "space_group": "R3m", "property": "plasma frequency and Fermi velocity", "method": {"name": "r²SCAN", "program": "The DFT code and BoltzTraP2 26.3.1", "known_error": "In our tests on 28 metals, its plasma frequencies missed the measured ones by 13% in the median and were mostly too high, most of all in the magnets Fe and FeSn, at 1.7 and 2.6 times the measured."}, "notes": ["BoltzTraP2 interpolated the bands from 77 irreducible k-points. The sums over the Fermi surface are at 300 K, without spin–orbit coupling. The plasma frequency is Drude's, unscreened. All electrons are taken to have one mean free path λ, which isn't calculated. Correlations that make electrons heavier are left out."], "values": {"plasma_frequency_eV": 1.8, "rms_fermi_velocity_1e5_m_per_s": 3.22, "resistivity_times_mean_free_path_1e-16_ohm_m2": 64.0, "lowest_plasma_frequency_eV": 1.72, "highest_plasma_frequency_eV": 1.94, "resistivity_times_mean_free_path_along_best_axis_1e-16_ohm_m2": 58.5, "resistivity_times_mean_free_path_along_worst_axis_1e-16_ohm_m2": 67.2}, "structure": {"cell": {"a": 7.857, "c": 19.027}, "sites": [["Hg", "3a", 0, 0, 0], ["In", "3a", 0, 0, 0.239], ["In", "9b", 0.1696, 0.8304, 0.4527], ["Sn", "3a", 0, 0, 0.6213], ["S", "3a", 0, 0, 0.3762], ["S", "3a", 0, 0, 0.8619], ["S", "9b", 0.1567, 0.8433, 0.7109], ["S", "9b", 0.1728, 0.8272, 0.194]], "relaxed_in": "r²SCAN", "starting_structure": "a calculated one from the Alexandria database"}, "ground_state": {"method": "r²SCAN", "program": "dft", "energy_above_hull_meV_per_atom": 73, "magnetic_order": "none"}, "notes_on_the_results": {"notes": ["The plasma frequency is 1.72 eV in the ab plane and 1.94 along c, with a root mean square of 1.80. On their own k-mesh, these sums have 0.29 states per eV and atom at the Fermi level.", "The resistivity times λ is 67.2 × 10⁻¹⁶ Ω m² in the ab plane and 58.5 along c, with a harmonic mean of 64.0."]}, "run_times": {"this_property": ["r²SCAN single point with band energies, 3 runs (14 atoms, 5×5×5 k-mesh): from 11 s (bands at 32 k-points) to 3.6 min (bands at 320 k-points) on 16 vCPUs, summing to 4.0 min.", "BoltzTraP2, band interpolation and Boltzmann transport, 2 runs (14 atoms, 5 bands): 4 s (32 irreducible k-points) and 4 s (77 irreducible k-points) on 4 vCPUs (Intel Xeon).", "Together these used 65 vCPU-minutes."]}}